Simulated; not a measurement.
{"material": "Fe(110) on SrO(001) (rock salt structure)", "family": "metal films on oxides and halides", "design": {"metal": "Fe(110)", "substrate": "SrO(001)"}, "interface": "Fe(110) on SrO(001) (rock salt structure)", "metal_structure": "bcc", "model": "A clean film on a clean face, at 0 K. It is strained to a common cell with at least six of its atoms to a layer, and never to a smaller one or a multiple of that, even where the two lattices match, so it usually meets the face at many different sites. The work of adhesion is the work to part them, or twice the metal's surface energy if that is less. The contact angle follows from it by the Young–Dupré equation.", "method": "r²SCAN+rVV10 with PAW at 450 eV, in the DFT code. The learned potential PET-MAD searched for the face's reconstruction and the film's placing, and DFT relaxed the lowest that it found, with the ceramic's lower half held and the film's outer layers rigid. There is no dipole correction. Each material's crystal and surface energy, and an insulator's band edges, were calculated once beforehand, and aren't among this design's timed runs.", "check_against_measurements": {"summary": "The work of adhesion was compared with published wetting, mostly read at second hand (Harding 1970, Ogino 1973, Li 1992, Gladkikh 2015, and others). Nearly all is of liquid drops, whose works were divided by 0.78, the median ratio of the liquids' measured tensions to the calculated surface energies. On 46 pairs, changes were 0.73 J/m² off, against 0.84 for predicting none, but changes of substrate alone were no better than predicting none, and Fe, Co and Ni on silica came out about 1 J/m² too low. So the least change is supported only for a change of metal. A single contact angle, fitted to all pairs, does better, at 0.60. Pairs that reacted in the laboratory were left out, though some are allowed here, such as Ti on MgO. The angle was not scored, and the height and the barrier are unchecked. Three pairs that were found later, on Y₂O₃ and BaTiO₃, were missed by 0.4 to 0.6 J/m², and leave those figures nearly as they are. Only 16 of the listed crystals were compared, so the rest are unchecked, as are films of Sb, Bi and compounds.", "properties": {"work of adhesion": {"bar": "missed, with an error in a change of 0.73 J/m² where at most 0.45 was allowed, and 73% of signs right where 80% were needed", "least_change_taken_as_resolved": "0.8 J/m²"}}, "failed": {"a work of adhesion's change between two substrates": "an error in a change of 0.68 J/m², against a bar of 0.45 and 0.60 for predicting no change"}}, "warnings": ["PET-MAD has no spin and distorts iron films, so this placing is little better than random. A defect left in the film can lower the work by about 0.25 J/m².", "The pair was screened for reactions by a potential with no spin, which can miss this metal's."], "work_of_adhesion_J_per_m2": 1.07, "work_to_part_J_per_m2": 1.07, "work_to_part_before_sides_relax_J_per_m2": 1.95, "work_to_part_by_PET_MAD_J_per_m2": 1.27, "given_back_as_sides_relax_J_per_m2": {"film": 0.5, "ceramic": 0.38}, "contact_angle_degrees": 129, "metal_surface_energy_J_per_m2": 2.84, "ceramic_surface_energy_mean_of_both_faces_J_per_m2": 0.76, "first_layer_above_highest_ceramic_atom_angstrom": 2.54, "first_layer_to_nearest_ceramic_atom": {"Fe–O": {"least_angstrom": 1.93, "mean_angstrom": 3.21, "film_atoms": 9, "film_atoms_near_the_least": 2, "near_means_within_angstrom": 0.35}, "Fe–Sr": {"least_angstrom": 3.07, "mean_angstrom": 3.28, "film_atoms": 9, "film_atoms_near_the_least": 7, "near_means_within_angstrom": 0.35}}, "in_the_top_angstrom_of_a_cell_of_the_bare_face": "1 Sr and 1 O", "area_angstrom2": 52.8, "film_principal_strains": [0.0396, -0.0198], "angle_as_laid_between_film_shortest_in_plane_bond_and_face_shortest_repeat_degrees": 0.0, "k_mesh": [4, 4, 1], "electron_barrier_with_HSE06_edges_eV": 1.89, "ceramic_HSE06_gap_on_its_mesh_eV": 4.79, "barrier_range_over_the_middle_atoms_eV": 0.49, "barrier_definition": "The bulk's HSE06 conduction edge, lined up on the electrostatic potential at the slab's middle atoms, less the slab's r²SCAN+rVV10 Fermi level. The range is the span of those atoms' line-ups. That span is between single sites of a thin, relaxed slab, and isn't the mean's error. In 173 test designs the innermost atoms alone moved the mean by at most about 0.25 eV.", "bulk_HSE06_and_r2SCAN_edges_seconds_on_16_CPUs": 6, "structure_relaxed_by_PET_MAD": {"cell_angstrom": [[7.269, 0.0, 0.0], [0.0, 7.269, 0.0], [0.0, 0.0, 26.723]], "elements": ["O", "O", "O", "O", "Sr", "Sr", "Sr", "Sr", "O", "O", "O", "O", "Sr", "Sr", "Sr", "Sr", "O", "O", "O", "O", "Sr", "Sr", "Sr", "Sr", "O", "O", "O", "O", "Sr", "Sr", "Sr", "Sr", "Fe", "Fe", "Fe", "Fe", "Fe", "Fe", "Fe", "Fe", "Fe", "Fe", "Fe", "Fe", "Fe", "Fe", "Fe", "Fe", "Fe", "Fe", "Fe", "Fe", "Fe", "Fe", "Fe", "Fe", "Fe", "Fe", "Fe", "Fe", "Fe", "Fe", "Fe", "Fe", "Fe", "Fe", "Fe", "Fe"], "positions_angstrom": [[1.817, 1.817, 5.555], [1.817, 5.451, 5.555], [5.452, 1.817, 5.555], [5.452, 5.451, 5.555], [7.269, 7.269, 5.5], [7.269, 3.634, 5.5], [3.635, 7.269, 5.5], [3.635, 3.634, 5.5], [0.0, 0.0, 8.036], [0.0, 3.635, 8.036], [3.635, 0.0, 8.036], [3.635, 3.635, 8.036], [1.817, 1.817, 8.036], [1.817, 5.452, 8.036], [5.452, 1.817, 8.036], [5.452, 5.452, 8.036], [1.802, 1.817, 10.666], [1.843, 5.452, 10.673], [5.473, 1.818, 10.65], [5.428, 5.451, 10.598], [0.001, -0.015, 10.612], [0.002, 3.649, 10.616], [3.635, 0.017, 10.614], [3.635, 3.617, 10.607], [-0.065, 7.137, 13.252], [-0.056, 3.76, 13.251], [3.707, 7.368, 13.271], [3.687, 3.529, 13.276], [1.777, 1.813, 13.22], [1.817, 5.446, 13.243], [5.545, 1.821, 13.206], [5.396, 5.45, 13.109], [3.828, 3.472, 15.217], [1.802, 2.908, 15.94], [6.93, 1.815, 15.802], [4.443, 5.441, 15.927], [1.928, 5.351, 15.991], [6.952, 4.04, 15.338], [3.887, 0.179, 15.235], [1.812, 7.789, 15.889], [6.956, 6.891, 15.323], [5.597, 3.145, 17.196], [3.551, 1.844, 17.127], [0.817, 1.575, 17.597], [6.079, 5.43, 17.268], [3.184, 4.178, 17.471], [0.703, 4.03, 17.467], [5.64, 7.789, 17.276], [3.291, 6.814, 17.451], [0.77, 6.516, 17.429], [4.153, 3.401, 19.205], [1.73, 2.593, 19.205], [6.576, 1.786, 19.205], [4.153, 5.824, 19.205], [1.73, 5.016, 19.205], [6.576, 4.209, 19.205], [4.153, 0.978, 19.205], [1.73, 7.44, 19.205], [6.576, 6.632, 19.205], [5.364, 2.593, 21.223], [2.941, 1.786, 21.223], [0.518, 0.978, 21.223], [5.364, 5.016, 21.223], [2.941, 4.209, 21.223], [0.518, 3.401, 21.223], [5.364, 7.44, 21.223], [2.941, 6.632, 21.223], [0.518, 5.824, 21.223]]}, "structure_relaxed_by_DFT": {"cell_angstrom": [[7.269, 0.0, 0.0], [0.0, 7.269, 0.0], [0.0, 0.0, 26.723]], "elements": ["O", "O", "O", "O", "Sr", "Sr", "Sr", "Sr", "O", "O", "O", "O", "Sr", "Sr", "Sr", "Sr", "O", "O", "O", "O", "Sr", "Sr", "Sr", "Sr", "O", "O", "O", "O", "Sr", "Sr", "Sr", "Sr", "Fe", "Fe", "Fe", "Fe", "Fe", "Fe", "Fe", "Fe", "Fe", "Fe", "Fe", "Fe", "Fe", "Fe", "Fe", "Fe", "Fe", "Fe", "Fe", "Fe", "Fe", "Fe", "Fe", "Fe", "Fe", "Fe", "Fe", "Fe", "Fe", "Fe", "Fe", "Fe", "Fe", "Fe", "Fe", "Fe"], "positions_angstrom": [[1.817, 1.817, 5.555], [1.817, 5.451, 5.555], [5.452, 1.817, 5.555], [5.452, 5.451, 5.555], [7.269, 7.269, 5.5], [7.269, 3.634, 5.5], [3.635, 7.269, 5.5], [3.635, 3.634, 5.5], [0.0, 0.0, 8.036], [0.0, 3.635, 8.036], [3.635, 0.0, 8.036], [3.635, 3.635, 8.036], [1.817, 1.817, 8.036], [1.817, 5.452, 8.036], [5.452, 1.817, 8.036], [5.452, 5.452, 8.036], [1.872, 1.824, 10.667], [1.9, 5.457, 10.681], [5.437, 1.823, 10.646], [5.408, 5.458, 10.676], [0.026, -0.013, 10.582], [0.027, 3.661, 10.583], [3.648, 0.008, 10.628], [3.649, 3.637, 10.624], [0.036, 7.245, 12.954], [0.017, 3.677, 12.958], [3.703, 7.382, 13.55], [3.704, 3.534, 13.555], [1.704, 1.829, 13.245], [1.757, 5.46, 13.311], [5.621, 1.826, 13.164], [5.56, 5.466, 13.278], [3.755, 3.176, 15.451], [1.482, 2.078, 16.301], [6.322, 1.13, 16.242], [3.899, 5.456, 16.342], [1.486, 4.484, 16.297], [6.388, 3.565, 16.196], [3.768, 0.475, 15.446], [1.482, 6.918, 16.281], [6.399, 5.998, 16.288], [5.088, 2.076, 18.08], [2.776, 1.151, 18.092], [0.274, 0.423, 18.203], [5.146, 4.466, 18.163], [2.773, 3.588, 18.121], [0.272, 2.84, 18.199], [5.084, 6.931, 18.12], [2.669, 6.031, 18.239], [0.279, 5.254, 18.208], [3.912, 2.822, 20.169], [1.489, 2.015, 20.169], [6.336, 1.207, 20.169], [3.912, 5.245, 20.169], [1.489, 4.438, 20.169], [6.336, 3.63, 20.169], [3.912, 0.399, 20.169], [1.489, 6.861, 20.169], [6.336, 6.053, 20.169], [5.124, 2.014, 22.188], [2.701, 1.207, 22.188], [0.278, 0.399, 22.188], [5.124, 4.438, 22.188], [2.701, 3.63, 22.188], [0.278, 2.822, 22.188], [5.124, 6.861, 22.188], [2.701, 6.053, 22.188], [0.278, 5.245, 22.188]]}, "notes_on_the_results": {"warnings": ["The ceramic's top, from which the height is taken, is at its highest O, and 0.39 Å above the bare face's. Of the atoms in its outer 1 Å, 2 of 4 O have risen by 0.45 to 0.46 Å, 2 of 4 Sr have risen by 0.12 to 0.15 Å and 2 of 4 O have sunk by 0.14 to 0.15 Å. The rest have kept their heights within 0.1 Å."]}, "run_times": ["search of a film's placings with PET-MAD (68 atoms): 73 s on 16 vCPUs (AMD EPYC).", "r²SCAN+rVV10 relaxation of a slab, 6 runs (32 to 68 atoms): 39 to 3,152 s each on 16 vCPUs (AMD EPYC).", "r²SCAN+rVV10 levels of a slab (68 atoms): 130 s on 16 vCPUs (AMD EPYC)."]}